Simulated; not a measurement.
{"formula": "MgNiZn11", "space_group": "C2/m", "property": "orbital make-up of the electronic states", "method": {"name": "r²SCAN, with Löwdin's projections of the states", "program": "our DFT code", "known_error": "In our tests on 61 crystals, our DFT code and VASP agreed within 0.05 eV on a centre and 1 point on a share nine times in ten, but another choice of orbitals often changes a share by 10 to 60% of itself, and typically moves a centre by 0.1 eV, or by 0.3 for an early metal's d and 0.7 for a metal's p."}, "notes": ["Our DFT code projects the states on free atoms' orbitals, made orthogonal by Löwdin's method, and our own script averages over energy, so counts and shares are approximate.", "A shell's centre is the mean energy of the middle 80% of its filled states, over all its element's atoms, and its marks are the means around their 10% and 90% points. Its count includes its share of the bonds, so a formally empty shell has one too.", "In our tests against measurement (in arXiv:1505.05245 and arXiv:2007.11150), r²SCAN put the d states of Zn and Cd 1.6 to 3.2 eV too high.", "Energies are from the Fermi level, and states are counted down to −12 eV, or −17 for Zn 3d. A shell may have gaps between its marks, so its centre is a mean and needn't be a level. Weight in a distant band can pull a mark far out, and the centre too.", "Densities of states are of both spins, and are converged to about 5%, except beside narrow peaks and in dips. Those at the Fermi level are averaged over about 0.1 eV, so beside a steep edge they take in its tail."], "caution": "Some of these results are doubtful; see the notes after them.", "values": {"filled_shells": {"Ni 3d": {"electrons_per_atom": 9.1, "centre_eV": -2.06, "lower_mark_eV": -3.3, "upper_mark_eV": -1.1}, "Zn 3d": {"electrons_per_atom": 10.0, "centre_eV": -7.97, "lower_mark_eV": -8.7, "upper_mark_eV": -7.4}}, "states_at_the_fermi_level_per_eV_per_atom": 0.32, "mean_states_per_eV_per_atom_in_ranges_from_the_fermi_level": {"−1.5 to 0 eV": 0.33, "−0.3 to 0 eV": 0.31, "0 to 0.3 eV": 0.34, "0 to 1.5 eV": 0.26}, "shares_at_the_fermi_level_percent": {"Ni 3d": 11, "Zn 3d": 2, "the rest": 87}, "states_at_the_fermi_level_per_eV_per_atom_of_its_element": {"Ni 3d": 0.45, "Zn 3d": 0.008}}, "structure": {"cell": {"a": 5.025, "b": 12.363, "c": 6.536, "beta": 112.16}, "sites": [["Mg", "2a", 0, 0, 0], ["Ni", "2c", 0, 0, 0.5], ["Zn", "2d", 0, 0.5, 0.5], ["Zn", "4e", 0.25, 0.25, 0], ["Zn", "8j", 0.118, 0.3929, 0.2184], ["Zn", "8j", 0.162, 0.1706, 0.3557]], "relaxed_in": "r²SCAN", "starting_structure": "a calculated one from the Alexandria database"}, "ground_state": {"method": "r²SCAN", "program": "our DFT code", "energy_above_hull_meV_per_atom": 50, "magnetic_order": "none"}, "notes_on_the_results": {"notes": ["Within 1.5 eV of the Fermi level the density of states, per eV and atom and averaged over about 0.1 eV, is highest (0.60) at the lower end of that range. Within 1.5 eV of the Fermi level it is lowest (0.21) at +1.20 eV.", "The rest of the states lies in shells that aren't named, such as most elements' outer s, or in no orbital, as between the atoms. At the Fermi level it is so large that the named shells are a poor description. Most metals' empty p shells aren't projected on, so their neighbours' counts and shares take in part of that weight."]}, "run_times": {"this_property": ["Our DFT code, r²SCAN single point with density of states (13 atoms, 384 k-points, 2,475-point k-mesh for the density of states): 50 s on 16 vCPUs (AMD EPYC)."]}}